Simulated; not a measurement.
{"formula": "Li2Tl2NpS4", "space_group": "C2/m", "property": "refractive index and optical absorption", "method": {"name": "r²SCAN by independent particles, moved to HSE06's gap, without excitons, local fields, phonons or spin–orbit coupling", "program": "dft", "known_error": "We have no test on magnets, and in our tests on 54 other crystals with direct gaps over 1.2 eV, it missed the refractive index measured below the gap by 3% on average."}, "notes": ["Spin–orbit coupling, which is left out, splits a partly filled f shell, and may change the gap and this spectrum markedly.", "The onsets share the error of HSE06's gap. We have no test on such magnets, and in our tests on four magnetic dioxides of actinides HSE06 missed the measured gap by 0.3 eV on average.", "Coordinates of k are in the reciprocal axes of the conventional cell.", "The remaining notes are on the crystal's structure and ground state.", "A partly filled 5f shell has several states in r²SCAN, and a calculation can end in one that is up to 0.1 eV per atom above the lowest, with another gap and another ranking of the magnetic orders.", "The ground state's moments on neptunium are the spins alone, without the orbital moments that spin–orbit coupling brings. The real moments on neptunium, and their order, may be quite different, or they may vanish.", "r²SCAN puts the filled 5f levels of neptunium too high and the empty ones too low, so the real gap may be much wider than r²SCAN's.", "With spin–orbit coupling a gap in r²SCAN is usually too narrow, so it needn't be nearer the real one than the gap without.", "r²SCAN can choose the wrong magnetic order, or give one to a crystal that really has none."], "caution": "Some of these results are doubtful; see the notes after them.", "values": {"refractive_index_at_long_wavelengths": 2.47, "electronic_permittivity": 6.08, "refractive_index_at_589_nm": 2.65, "refractive_index_at_589_nm_by_polarisation": {"at 34° from c": 2.56, "along b": 2.67, "at 55° from a": 2.72}, "birefringence_at_long_wavelengths": 0.12, "birefringence_at_589_nm": 0.163, "abbe_number": null, "onset_of_direct_absorption_at_1_per_μm_eV": 2.54, "onset_above_band_gap_eV": 0.59, "onset_of_direct_absorption_at_10_per_μm_eV": 3.38, "direct_absorption_at_589_nm_per_μm": 0, "efficiency_of_an_ideal_solar_cell_0.5_μm_thick_by_direct_absorption_percent": 8.8}, "structure": {"cell": {"a": 14.776, "b": 4.085, "c": 7.46, "beta": 110.68}, "sites": [["Li", "4i", 0.3167, 0, 0.0118], ["Tl", "4i", 0.1401, 0, 0.5605], ["Np", "2a", 0, 0, 0], ["S", "4i", 0.1953, 0, 0.1689], ["S", "4i", 0.4829, 0, 0.2275]], "relaxed_in": "r²SCAN", "starting_structure": "a calculated one from the Alexandria database"}, "ground_state": {"method": "r²SCAN", "program": "dft", "energy_above_hull_meV_per_atom": 24, "magnetic_order": "ferromagnetic", "kind_of_order_is_decided_in_this_method": false}, "notes_on_the_results": {"notes": ["Every transition is moved up by 1.31 eV, which makes the least direct gap 2.44 eV, as in HSE06. The band gap in HSE06 is 1.95 eV, and without a phonon or the flip of a spin nothing is absorbed between the two.", "The transition across r²SCAN's least direct gap, at the zone-boundary point k = (0.5, 0.5, −0.5), is forbidden or nearly so: its Kane energy 2|p|²/m is under 0.01 eV. The first transition at that point whose mean Kane energy is 1 eV or more lies 2.31 eV higher.", "Some polarisation reaches 1 per μm at 2.50 eV, and at 2.59 eV all of them do, a spread of 0.09 eV. The first polarisation lies at 55° from a and the last at 17° from a, 72° apart.", "Up to 9 eV, the mean ε₂, smoothed by 0.1 eV, has peaks of 1.4 at 2.9 eV and 10 at 6.0 eV.", "The mean index rises by 0.2578 from 656 to 486 nm, for an Abbe number of 6.4, which doesn't count, since the crystal absorbs at or near those wavelengths.", "Sunlight (AM1.5G) offers 15.8 mA/cm² above the band gap of 1.95 eV, of which a film 500 nm thick on a mirror, with no reflection at its front, absorbs 5.9 by direct transitions. With only the radiative loss of a perfect absorber with that gap, a film's efficiency would be 8.8%. That is as uncertain as the absorption near the edge.", "The shift exceeds the gap that it corrects, so the strength of the absorption near the edge is uncertain. Where that absorption is strong, the index is uncertain too, even at long wavelengths. In a magnet one shift for all transitions is crude, and those within an ion's own shell, which colour many such crystals, are missing. With Tl and Np, spin–orbit coupling could lower the edge by anything from almost nothing to about 1.2 eV, and no value from this spectrum is corrected for that. If p, d or f levels of Tl and Np form a band edge, spin–orbit coupling mixes them, which can brighten a weak or forbidden transition, though not one that parity forbids, and can shrink the spread between polarisations. r²SCAN misplaces the f levels of Np, so the transitions from or to them are unreliable.", "The remaining notes are on the crystal's structure and ground state.", "The magnetic order is undecided, since the lowest states are too close to rank with confidence.", "The gap depends on the order: in r²SCAN and on the same k-points, another state, with opposed spins and no net moment, has a gap that is 0.07 eV wider."]}, "run_times": {"this_property": ["HSE06 single point with band energies, 2 runs (9 atoms, 36 k-points, bands at 4 k-points, spin-polarised): 2.4 to 3.0 min each on 16 vCPUs (Intel Xeon).", "PBEsol+U single point, 2 runs (9 atoms, 12 k-points, spin-polarised): 8 to 40 s each on 4 vCPUs (Intel Xeon).", "PBEsol+U search for the lowest filling of the orbitals (9 atoms, 12 k-points, spin-polarised, light settings): 86 s on 4 vCPUs (Intel Xeon).", "r²SCAN single point with independent-particle optics, 2 runs (9 atoms, 240 k-points, spin-polarised): 2.7 min (1 k-point for the optics, 26 empty bands) and 6.8 min (52 empty bands, k·p interpolation between the k-points) on 16 vCPUs (Intel Xeon).", "Together these used 4.1 vCPU-hours."]}}